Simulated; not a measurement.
{"formula": "SrMgGe", "space_group": "Pnma", "property": "point defect", "of": {"defect": "Al on Mg's site"}, "method": {"name": "HSE06 supercell at one k-point, with the atoms held where r²SCAN left them after a search in PBEsol, and corrected for its size", "program": "VASP 6.6.1, with our DFT code for the band gap and the permittivities, and pydefect 0.10.1 for the correction", "known_error": "Twenty donors' levels were 0.13 eV from measured ones on average, but the eight deeper than 0.1 eV were 0.3 off and the worst 1.2."}, "notes": ["Only the nearest neighbours are listed, so longer bonds may be left out.", "A shallow level's depth isn't the hybrid's own, since the model takes its mass and permittivity from the study in r²SCAN.", "The remaining notes are on the crystal's structure and ground state.", "A real form can lie above another if it is made at high pressure or temperature. DFT can also misrank two forms, as r²SCAN puts rutile above anatase, and hcp Co above bcc."], "caution": "Some of these results are doubtful; see the notes after them.", "structure": {"cell": {"a": 7.842, "b": 4.605, "c": 8.567}, "sites": [["Sr", "4c", 0.0151, 0.25, 0.1834], ["Mg", "4c", 0.1413, 0.25, 0.5629], ["Ge", "4c", 0.2803, 0.25, 0.8914]], "relaxed_in": "r²SCAN", "starting_structure": "a calculated one from the Materials Project"}, "values": {"host_band_gap_eV": 0.39, "stable_charges": [1, 0], "further_charges_may_be_stable": true, "transition_levels": [{"charges": "+1/0", "above_valence_band_eV": 0.39, "below_conduction_band_eV": 0.0, "kind": "shallow donor"}]}, "ground_state": {"method": "r²SCAN", "program": "our DFT code", "energy_above_hull_meV_per_atom": 11, "magnetic_order": "none"}, "notes_on_the_results": {"notes": ["Charges from +1 to −1 were calculated, in a supercell of 48 atoms whose images lie 11.6 Å apart. There, at one mean-value k-point, away from Γ, VASP relaxed ten defect structures with PBEsol, and then, with r²SCAN, the best at each charge that the defect held. A relaxation stops, often at its first step in the second functional, once it is predicted to gain under 4 meV more in the first or 8 meV in the second, and that gain is counted. One that runs out of steps may have up to 50 meV left. The size correction (after Kumagai and Oba) uses a static permittivity of 23 to 31 by axis, from our DFT code's perturbation theory with r²SCAN. That functional gives this crystal a direct gap of only 0.32 eV, so the permittivity is a rough one, from a coarse k-mesh that avoids the points of high symmetry.", "VASP then ran HSE06 on three of the defect's structures and on the perfect cell, with the atoms held. Those are the states that were stable in r²SCAN or might become so, and the hybrid hasn't tested any other charge. The valence-band top is the perfect cell's highest level, moved by r²SCAN's step from its k-point to the true top, and the gap of 0.4 eV is HSE06's by our DFT code.", "As the Fermi level rises through the gap, the defect's charge goes from +1 to 0. (+1/0) is shallow: no deeper state of its electron was found, and a hydrogen-like model with a calculated band mass of 0.3 free-electron masses binds it by under 0.01 eV. No negative state was found to be stable in the gap (though the crossing (+1/−1) lies only 0.15 eV inside the conduction band).", "Counting from the valence-band top, the study from r²SCAN's energies, in the same gap, has (+1/0) shallow, under 0.01 eV from the conduction-band bottom by a hydrogen-like model.", "At a charge of +1, it has 4 Ge at 2.67 to 2.96 Å, 2 Mg at 3.36 to 3.40 Å and 3 Sr at 3.38 Å, where Mg had 4 Ge at 2.80 to 3.02 Å, 2 Mg at 3.37 Å and 3 Sr at 3.40 Å.", "At a charge of −1 the extra electrons spread widely from each of the search's usual starting structures that settled in PBEsol, whose conduction band lies too low. So four distorted starting structures were relaxed again at a k-point where that band lies 0.26 eV higher. None gave a settled structure with those electrons localised in the gap. A DX centre isn't ruled out.", "The remaining notes are on the crystal's structure and ground state.", "The crystal lies 11 meV per atom above another structure of this formula, one built by analogy with a form of BaMgGe, in space group P4/nmm.", "In r²SCAN, a gap as narrow as this crystal's is often half the real one, or less."]}, "run_times": {"this_property": ["Our DFT code, r²SCAN single point (12 atoms, 45 k-points): 9 s on 4 vCPUs (AMD EPYC).", "Our DFT code, HSE06 single point with band energies (12 atoms, 54 k-points, bands at 4 k-points): 85 s on 16 vCPUs (AMD EPYC).", "Our DFT code, r²SCAN single point with band energies (12 atoms, 72 k-points, bands at 4 k-points): 10 s on 4 vCPUs (AMD EPYC).", "Our DFT code, r²SCAN DFPT permittivity and Born charges with their ground state (12 atoms, 45 k-points): 1.7 min on 16 vCPUs (AMD EPYC).", "Our DFT code, r²SCAN DFPT Γ-point phonons with their ground state (12 atoms, 45 k-points): 11 min on 16 vCPUs (AMD EPYC).", "pydefect, finite-size charge corrections, 12 runs: 2 to 4 s each on 4 vCPUs, summing to 33 s.", "Its runs, timed or not, include those on the perfect crystal, and the semilocal search for the defect's structures."]}}